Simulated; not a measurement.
{"formula": "Ge2SiO6", "space_group": "C2/c", "property": "Raman spectrum", "method": {"name": "harmonic modes at Γ, from force constants, Born charges and Raman tensors by perturbation theory in r²SCAN, with Placzek's formula for a powder's areas at 532 nm and 300 K, off resonance", "program": "The DFT code, with our own scripts for the modes, their symmetries and their areas", "known_error": "In our tests on 40 insulators, half of 110 measured Raman lines were met within 1.4%, and nine in ten within 7%; the line of largest area was the one that is measured strongest in 8 of 10 crystals (whose spectra we took from memory), and no efficiency was set against a measured one."}, "notes": ["Strongest means of largest area. Widths aren't calculated, and a narrow line may stand taller.", "Only a few kinds of bond are examined in naming a mode's motion, so it may also stretch others.", "The remaining notes are on the crystal's structure and ground state.", "The crystal's structure is within 0.1 Å of space group Ibam.", "The gap in r²SCAN is typically 20 to 30% too narrow, by our tests."], "caution": "Some of these results are doubtful; see the notes after them.", "values": {"lines_allowed_by_symmetry": 27, "strongest_line_cm-1": 440, "strongest_line_percent_of_area": 54, "strongest_line_efficiency_1e-9_per_cm_per_sr": 120, "total_efficiency_1e-9_per_cm_per_sr": 220, "lines": [{"frequency_cm-1": 19, "symmetry": "Bg", "area_percent_of_strongest": null, "kinetic_energy_and_motion": "O 84%"}, {"frequency_cm-1": 21, "symmetry": "Ag", "area_percent_of_strongest": null, "kinetic_energy_and_motion": "O 60%, Ge 29%"}, {"frequency_cm-1": 90, "symmetry": "Bg", "area_percent_of_strongest": 5, "kinetic_energy_and_motion": "O 68%, Si 19%"}, {"frequency_cm-1": 91, "symmetry": "Bg", "area_percent_of_strongest": 5, "kinetic_energy_and_motion": "Ge 57%, O 38%"}, {"frequency_cm-1": 92, "symmetry": "Ag", "area_percent_of_strongest": 2, "kinetic_energy_and_motion": "Ge 75%, O 25%"}, {"frequency_cm-1": 122, "symmetry": "Ag", "area_percent_of_strongest": 4, "kinetic_energy_and_motion": "O 66%, Ge 32%"}, {"frequency_cm-1": 222, "symmetry": "Bg", "area_percent_of_strongest": 1, "kinetic_energy_and_motion": "O 73%, Ge 16%"}, {"frequency_cm-1": 230, "symmetry": "Bg", "area_percent_of_strongest": 4, "kinetic_energy_and_motion": "O 74%, Si 15%"}, {"frequency_cm-1": 253, "symmetry": "Ag", "area_percent_of_strongest": 3, "kinetic_energy_and_motion": "Ge 63%, O 37%"}, {"frequency_cm-1": 253, "symmetry": "Bg", "area_percent_of_strongest": "<1", "kinetic_energy_and_motion": "Ge 58%, O 42%"}, {"frequency_cm-1": 282, "symmetry": "Ag", "area_percent_of_strongest": "<1", "kinetic_energy_and_motion": "O 70%, Si 19%"}, {"frequency_cm-1": 305, "symmetry": "Bg", "area_percent_of_strongest": "<1", "kinetic_energy_and_motion": "Ge 58%, O 38%"}, {"frequency_cm-1": 371, "symmetry": "Ag", "area_percent_of_strongest": 15, "kinetic_energy_and_motion": "O 94%"}, {"frequency_cm-1": 413, "symmetry": "Ag", "area_percent_of_strongest": "<1", "kinetic_energy_and_motion": "O 92%"}, {"frequency_cm-1": 440, "symmetry": "Ag", "area_percent_of_strongest": 100, "kinetic_energy_and_motion": "O 79%, Ge 21%"}, {"frequency_cm-1": 462, "symmetry": "Bg", "area_percent_of_strongest": "<1", "kinetic_energy_and_motion": "O 79%, Si 20%"}, {"frequency_cm-1": 543, "symmetry": "Ag", "area_percent_of_strongest": 27, "kinetic_energy_and_motion": "O 79%, Ge 21%"}, {"frequency_cm-1": 559, "symmetry": "Bg", "area_percent_of_strongest": 1, "kinetic_energy_and_motion": "O 67%, Ge 32%"}, {"frequency_cm-1": 615, "symmetry": "Bg", "area_percent_of_strongest": "<1", "kinetic_energy_and_motion": "O 47%, Si 34%, Ge 19%"}, {"frequency_cm-1": 668, "symmetry": "Ag", "area_percent_of_strongest": "<1", "kinetic_energy_and_motion": "O 40%, Si 33%, Ge 27%; stretches Ge–O"}, {"frequency_cm-1": 707, "symmetry": "Bg", "area_percent_of_strongest": 9, "kinetic_energy_and_motion": "O 50%, Si 36%"}, {"frequency_cm-1": 879, "symmetry": "Ag", "area_percent_of_strongest": 2, "kinetic_energy_and_motion": "O 90%; stretches Ge–O"}, {"frequency_cm-1": 908, "symmetry": "Bg", "area_percent_of_strongest": "<1", "kinetic_energy_and_motion": "O 88%; stretches Ge–O"}, {"frequency_cm-1": 951, "symmetry": "Ag", "area_percent_of_strongest": "<1", "kinetic_energy_and_motion": "O 72%, Si 27%; stretches Si–O"}, {"frequency_cm-1": 970, "symmetry": "Bg", "area_percent_of_strongest": "<1", "kinetic_energy_and_motion": "O 76%, Si 22%; stretches Si–O"}, {"frequency_cm-1": 1011, "symmetry": "Ag", "area_percent_of_strongest": 5, "kinetic_energy_and_motion": "O 97%; stretches Ge–O and Si–O"}, {"frequency_cm-1": 1046, "symmetry": "Bg", "area_percent_of_strongest": "<1", "kinetic_energy_and_motion": "O 76%, Si 24%; stretches Si–O and Ge–O"}], "optical_modes_by_where_symmetry_allows_them": {"Raman": "13Ag + 14Bg", "infrared": "12Au + 12Bu"}, "mean_electronic_permittivity": 2.49}, "structure": {"cell": {"a": 10.689, "b": 11.198, "c": 5.162, "beta": 118.77}, "sites": [["Ge", "8f", 0.2495, 0.0839, 0.378], ["Si", "4e", 0, 0.2509, 0.25], ["O", "8f", 0.0983, 0.3329, 0.537], ["O", "8f", 0.0989, 0.169, 0.1604], ["O", "8f", 0.2485, 0.0496, 0.7076]], "relaxed_in": "r²SCAN", "starting_structure": "a calculated one from the Alexandria database"}, "ground_state": {"method": "r²SCAN", "program": "dft", "energy_above_hull_meV_per_atom": 76, "magnetic_order": "none"}, "notes_on_the_results": {"notes": ["Its lines under 50 cm⁻¹ aren't counted among the strongest, in the shares or in the efficiencies. They lie close to the laser's own line, and their areas go nearly as the inverse square of an unsure frequency. As calculated, and in percent of the strongest line above 50 cm⁻¹, those areas are 4 at 19 and under 1 at 21 cm⁻¹.", "In the vibration at 440 cm⁻¹, with the largest move of an atom taken as 0.1 Å, the first-order changes of length include +0.01 to +0.06 Å for Ge–O (1.73 to 1.75 Å long).", "For the three strongest lines above 50 cm⁻¹, the sites with at least 15% of the kinetic energy are: O3 (48%), Ge (21%) and O1 (16%) in the Ag line at 440 cm⁻¹; O2 (35%), O1 (34%) and Ge (21%) in the Ag line at 543 cm⁻¹; O1 (41%) and O2 (40%) in the Ag line at 371 cm⁻¹. An element's sites are numbered in the structure's order.", "The lowest frequency is too near zero to tell whether the crystal would distort, since for such a vibration a real one under 20 cm⁻¹ can't be told from an imaginary one.", "In its harmonic spectrum, by frozen waves, a mode at Γ or on the zone's boundary is too soft, beside the calculation's noise, to be sure of its frequency or that it's real."]}, "run_times": {"this_property": ["r²SCAN DFPT Γ-point phonons, permittivity and Born charges with their ground state (18 atoms, 45 k-points, further k-points of its own for the field's response): 25 s on 16 vCPUs (AMD EPYC).", "r²SCAN DFPT Raman tensors and χ⁽²⁾ with their ground state (18 atoms, 12 k-points, 5×5×5 k-mesh for the density and further k-points of its own for the field's response): 38 s on 16 vCPUs (AMD EPYC).", "Together these used 17 vCPU-minutes."]}}